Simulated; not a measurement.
{"material": "amorphous SiO₂/largely crystalline HfO₂ with an oxide layer of 75% Sc and 25% Ge", "family": "dipole layers between amorphous silica and largely crystalline hafnia", "design": {"dopant": "Ge", "codopant": "Sc", "share": 75}, "added_cations_1e14_per_cm2": {"Ge": 1.81, "Sc": 5.44}, "method": "Learned potentials made this structure. NEP89 quenched the two films, and PET-MAD relaxed them, and then, with every mass set to 25 u, melted the middle of the stack at 5000 K, held it at 3200 K for 4.5 ps, cooled it to 1400 K in 9 ps and then to 100 K, and relaxed it. r²SCAN at 500 eV (PAW, Γ point, dipole correction) then relaxed it for up to 12 steps, towards 0.12 eV/Å. Atoms tagged 0 stayed where the potentials put them, and those tagged 2 moved as one body. The undoped stacks' and crystalline oxides' values were calculated beforehand in the DFT code, with the same PAW files. A threshold shift is the vacuum step of a blank, which is the same stack with a layer of HfO₂, less this stack's.", "check_against_measurements": "This method missed its check: for six elements, differences between mean shifts were 0.32 V off, where 0.25 was allowed and predicting no change gives 0.44. That supports a large change's direction, and not its size. The other quantities are unchecked. No measured shift was compared for Ge. Measured with Sc alone, in other stacks: −0.05 V for a whole film of its oxide, with fixed charge taken out (Adachi et al., ECS Transactions 11(4), 157, 2007).", "limits": "There is no silicon channel, gate metal or fixed charge, and the layer was put at the interface by hand. The potentials have no explicit long-range electrostatics. PET-MAD's energies favour large dipoles more than r²SCAN's do, so it probably exaggerates differences between layers. The slab's free faces can set its gap. The melt's height is fixed by an assumed volume for each oxide, which the added thickness mostly repeats.", "note": "This is one small glass. Its step scatters from glass to glass by 0.6 to 1.2 V, depending on the layer, so only the mean of many is a prediction. A state's shares are as the DFT code divides it among the atoms, and another division would give other shares.", "zero_of_the_shifts": "The blank only adds HfO₂ to HfO₂, which should shift nothing, yet its vacuum step lies 0.26 ± 0.05 V from that of the stack with no layer, for an unknown cause. So the zero of these shifts is unsure by about that much, and those from the blank were mostly more negative than the measured ones. This layer's mean shift is negative from the blank and positive from the stack with no layer, so the calculation doesn't show which way it moves a threshold.", "threshold_shift_of_all_cells_V": {"mean": -0.05, "standard_error": 0.074, "cells": 128, "mean_from_the_stack_with_no_layer": 0.215}, "r2SCAN": {"vacuum_step_hafnia_less_silica_eV": -1.067, "slab_gap_eV": 3.652, "highest_filled_state_shares": {"O": 0.94, "Si": 0.0, "Hf": 0.05, "Sc": 0.01, "Ge": 0.0}, "lowest_empty_state_shares": {"O": 0.32, "Si": 0.0, "Hf": 0.14, "Sc": 0.54, "Ge": 0.0}, "threshold_shift_V": 0.333, "largest_force_left_eV_per_angstrom": 0.113, "dopants": {"Ge": {"effective_coordination_number": 3.97, "oxygen_bond_angstrom": 1.745, "share_of_its_oxygens_on_Si": 0.38, "share_of_its_oxygens_on_Hf": 0.62}, "Sc": {"effective_coordination_number": 4.72, "oxygen_bond_angstrom": 2.064, "share_of_its_oxygens_on_Si": 0.29, "share_of_its_oxygens_on_Hf": 0.81}}, "Si_O_Si_bridges": 43, "oxygens_on_one_Si": 10, "O_O_bonds": 0}, "structure_from_the_learned_potentials": {"cell_angstrom": [10.5, 10.5, 29.0], "elements": "O O Si O O O O O O O Si O O O Si Si O O Si Si O O Si Si O O Si O Si Si O Si Si Si Si Si O Si Si O Si O Si O O O O O Si O O O O O O Si O O O O O O O Si O O Si O O O O O O Hf Hf Hf O O O Hf O O O O O Hf O O O Hf Hf Hf O O O Hf O O O O O Hf O O O O O O O Hf O O O O Hf O Hf O O Hf Hf O O O Hf O O O O O Hf O Hf Hf Hf Hf O Hf O O O Hf O Hf O O Sc O Sc O O O Sc Sc Ge Sc O O O Sc O O Ge O O", "tags": "101000101101001011110110100000111000111111111010111100001000001000010111221122212111221111121222212112122121221211111212211122222221111211122221111111111111111111111", "positions_angstrom": [[8.549, 8.715, 10.173], [10.096, 2.97, 6.201], [1.163, 10.175, 11.54], [10.276, 7.886, 8.324], [8.275, 9.634, 7.681], [0.673, 5.413, 7.443], [8.203, 4.848, 10.512], [6.567, 9.819, 5.536], [1.265, 6.267, 9.876], [0.695, 1.198, 11.757], [7.968, 6.648, 6.55], [6.614, 8.534, 14.48], [10.433, 0.871, 7.746], [6.603, 4.826, 8.542], [5.287, 8.73, 13.593], [10.237, 1.318, 6.191], [0.149, 5.184, 14.766], [9.134, 2.099, 12.978], [7.995, 1.48, 11.95], [2.288, 5.55, 10.922], [8.426, 7.992, 5.694], [1.57, 5.541, 12.4], [5.874, 3.448, 12.543], [3.906, 7.888, 8.1], [3.616, 6.448, 11.217], [9.047, 0.356, 5.567], [1.273, 0.52, 8.577], [5.052, 3.951, 6.721], [8.095, 9.594, 6.068], [8.754, 8.41, 8.633], [5.765, 4.1, 11.058], [4.813, 7.455, 10.824], [3.107, 2.585, 9.829], [2.573, 0.771, 6.037], [4.541, 2.48, 7.171], [5.128, 10.182, 6.201], [2.393, 9.988, 12.613], [0.087, 2.54, 12.342], [8.874, 8.97, 11.727], [8.336, 7.697, 12.576], [6.651, 5.118, 10.138], [5.296, 8.461, 12.012], [1.392, 4.752, 13.789], [2.756, 4.11, 10.332], [3.093, 1.509, 14.799], [2.347, 10.496, 7.472], [6.762, 4.273, 13.554], [4.578, 6.407, 7.951], [9.119, 3.57, 10.128], [10.372, 3.61, 11.152], [6.145, 6.613, 10.458], [8.34, 2.154, 10.491], [7.896, 7.128, 8.119], [5.435, 1.147, 6.883], [3.135, 2.264, 6.375], [9.962, 4.317, 7.163], [6.483, 1.903, 12.371], [4.354, 2.448, 8.778], [2.32, 7.533, 7.861], [6.473, 6.124, 6.193], [8.878, 5.3, 6.44], [1.109, 0.936, 5.356], [4.263, 8.378, 9.608], [0.96, 6.769, 8.337], [9.624, 3.639, 8.61], [4.681, 8.892, 7.086], [5.628, 5.337, 7.344], [1.777, 1.987, 9.105], [3.78, 10.468, 5.277], [8.093, 10.372, 12.063], [1.12, 3.188, 13.385], [1.273, 10.039, 9.893], [5.724, 5.707, 21.712], [6.979, 2.205, 23.294], [4.394, 6.06, 18.982], [0.005, 2.293, 19.492], [8.448, 5.709, 21.899], [5.725, 2.206, 21.711], [5.687, 0.456, 23.668], [6.99, 4.301, 15.587], [5.686, 7.462, 23.668], [7.249, 4.105, 17.566], [2.681, 4.866, 14.782], [9.81, 7.292, 20.162], [0.432, 3.958, 23.66], [9.564, 7.457, 22.187], [3.522, 10.122, 16.63], [1.564, 1.38, 18.573], [1.927, 9.16, 18.935], [9.58, 1.116, 16.13], [7.706, 0.33, 18.406], [6.982, 9.204, 23.294], [6.994, 1.926, 19.311], [3.2, 2.208, 21.908], [5.728, 9.202, 21.71], [9.562, 3.957, 22.186], [0.433, 0.457, 23.661], [4.186, 7.343, 17.446], [8.449, 9.206, 21.9], [1.561, 3.631, 19.74], [4.087, 7.883, 14.257], [4.312, 7.46, 22.198], [9.299, 1.864, 17.904], [8.129, 7.455, 23.717], [2.874, 3.957, 23.72], [4.638, 7.805, 19.967], [5.686, 3.96, 23.669], [8.797, 3.172, 15.564], [8.127, 3.957, 23.712], [1.724, 9.206, 23.293], [9.238, 3.96, 20.0], [0.432, 7.457, 23.661], [9.726, 0.434, 20.061], [5.777, 10.233, 17.876], [0.23, 8.464, 16.343], [5.793, 2.42, 15.603], [7.141, 3.886, 19.402], [0.475, 5.701, 21.704], [9.816, 9.905, 17.556], [1.726, 5.705, 23.292], [6.981, 5.707, 23.293], [7.679, 0.48, 16.261], [3.932, 0.596, 19.83], [4.59, 4.002, 19.777], [9.563, 0.458, 22.188], [3.197, 9.21, 21.908], [2.873, 0.458, 23.723], [3.198, 5.709, 21.906], [0.472, 2.205, 21.706], [8.129, 0.456, 23.715], [4.313, 0.458, 22.199], [0.201, 7.351, 17.953], [3.217, 2.481, 19.315], [10.5, 9.053, 19.395], [3.864, 9.414, 18.587], [4.314, 3.96, 22.196], [2.418, 6.053, 19.165], [4.01, 3.301, 15.354], [1.933, 7.858, 15.511], [0.474, 9.202, 21.706], [8.445, 2.206, 21.899], [1.726, 2.207, 23.292], [2.872, 7.457, 23.721], [0.525, 5.694, 19.311], [6.49, 6.012, 19.234], [7.818, 6.089, 15.223], [5.652, 0.426, 15.986], [9.34, 8.405, 15.019], [3.796, 1.211, 12.865], [10.468, 4.655, 17.655], [4.847, 10.262, 13.989], [10.466, 9.161, 11.973], [2.141, 1.221, 16.641], [3.617, 6.601, 15.685], [8.054, 7.521, 14.313], [6.812, 7.758, 20.125], [3.464, 2.717, 17.293], [5.005, 5.017, 15.923], [0.851, 10.389, 15.575], [2.7, 9.535, 14.703], [4.414, 3.172, 13.228], [7.873, 9.019, 19.212], [10.256, 4.041, 16.073], [3.508, 1.646, 11.054], [0.678, 2.52, 16.018]]}, "structure_after_r2SCAN": {"cell_angstrom": [10.5, 10.5, 29.0], "elements": "O O Si O O O O O O O Si O O O Si Si O O Si Si O O Si Si O O Si O Si Si O Si Si Si Si Si O Si Si O Si O Si O O O O O Si O O O O O O Si O O O O O O O Si O O Si O O O O O O Hf Hf Hf O O O Hf O O O O O Hf O O O Hf Hf Hf O O O Hf O O O O O Hf O O O O O O O Hf O O O O Hf O Hf O O Hf Hf O O O Hf O O O O O Hf O Hf Hf Hf Hf O Hf O O O Hf O Hf O O Sc O Sc O O O Sc Sc Ge Sc O O O Sc O O Ge O O", "tags": "101000101101001011110110100000111000111111111010111100001000001000010111221122212111221111121222212112122121221211111212211122222221111211122221111111111111111111111", "positions_angstrom": [[8.535, 8.753, 10.156], [10.096, 2.97, 6.201], [1.116, 10.196, 11.515], [10.276, 7.886, 8.324], [8.275, 9.634, 7.681], [0.673, 5.413, 7.443], [8.173, 4.854, 10.514], [6.567, 9.819, 5.536], [1.254, 6.277, 9.866], [0.64, 1.22, 11.689], [7.968, 6.648, 6.55], [6.505, 8.489, 14.447], [10.433, 0.871, 7.746], [6.603, 4.826, 8.542], [5.204, 8.772, 13.564], [10.237, 1.318, 6.191], [-0.015, 5.22, 14.617], [9.101, 2.082, 12.977], [7.943, 1.494, 11.94], [2.277, 5.559, 10.896], [8.426, 7.992, 5.694], [1.523, 5.57, 12.346], [5.806, 3.492, 12.488], [3.906, 7.888, 8.1], [3.602, 6.456, 11.202], [9.047, 0.356, 5.567], [1.273, 0.52, 8.577], [5.052, 3.951, 6.721], [8.095, 9.594, 6.068], [8.754, 8.41, 8.633], [5.704, 4.089, 10.981], [4.798, 7.467, 10.814], [3.094, 2.598, 9.809], [2.573, 0.771, 6.037], [4.541, 2.48, 7.171], [5.128, 10.182, 6.201], [2.353, 10.042, 12.57], [0.04, 2.544, 12.316], [8.829, 8.997, 11.715], [8.288, 7.707, 12.526], [6.626, 5.124, 10.132], [5.258, 8.49, 11.987], [1.272, 4.786, 13.719], [2.741, 4.122, 10.303], [3.011, 1.579, 14.737], [2.347, 10.496, 7.472], [6.678, 4.39, 13.445], [4.578, 6.407, 7.951], [9.082, 3.577, 10.118], [10.327, 3.626, 11.143], [6.127, 6.621, 10.459], [8.304, 2.163, 10.485], [7.896, 7.128, 8.119], [5.435, 1.147, 6.883], [3.135, 2.264, 6.375], [9.962, 4.317, 7.163], [6.444, 1.95, 12.372], [4.354, 2.448, 8.778], [2.32, 7.533, 7.861], [6.473, 6.124, 6.193], [8.878, 5.3, 6.44], [1.109, 0.936, 5.356], [4.254, 8.391, 9.598], [0.96, 6.769, 8.337], [9.624, 3.639, 8.61], [4.681, 8.892, 7.086], [5.628, 5.337, 7.344], [1.768, 1.994, 9.085], [3.78, 10.468, 5.277], [8.025, 10.385, 12.052], [1.09, 3.208, 13.328], [1.259, 10.031, 9.878], [5.472, 5.936, 21.557], [6.727, 2.434, 23.138], [4.156, 6.253, 18.897], [-0.235, 2.527, 19.312], [8.195, 5.938, 21.743], [5.473, 2.435, 21.556], [5.435, 0.685, 23.513], [6.85, 4.415, 15.493], [5.433, 7.691, 23.512], [7.104, 4.327, 17.473], [2.519, 4.934, 14.747], [9.57, 7.502, 20.02], [0.18, 4.187, 23.504], [9.312, 7.687, 22.031], [3.359, 10.237, 16.545], [1.344, 1.584, 18.465], [1.673, 9.352, 18.728], [9.396, 1.197, 15.969], [7.53, 0.55, 18.301], [6.729, 9.433, 23.138], [6.809, 2.16, 19.169], [2.948, 2.437, 21.752], [5.476, 9.432, 21.555], [9.31, 4.186, 22.03], [0.181, 0.686, 23.505], [4.01, 7.431, 17.316], [8.197, 9.436, 21.744], [1.335, 3.84, 19.624], [3.949, 7.976, 14.178], [4.059, 7.689, 22.042], [9.103, 2.01, 17.723], [7.877, 7.685, 23.561], [2.622, 4.187, 23.564], [4.388, 8.027, 19.833], [5.434, 4.189, 23.513], [8.61, 3.262, 15.444], [7.874, 4.187, 23.557], [1.472, 9.435, 23.138], [9.008, 4.196, 19.859], [0.18, 7.686, 23.505], [9.459, 0.661, 19.898], [5.58, 10.399, 17.843], [0.103, 8.598, 16.251], [5.661, 2.548, 15.549], [6.911, 4.118, 19.294], [0.223, 5.931, 21.548], [9.659, 10.074, 17.4], [1.473, 5.934, 23.137], [6.729, 5.937, 23.138], [7.482, 0.592, 16.165], [3.676, 0.786, 19.718], [4.358, 4.203, 19.646], [9.31, 0.687, 22.032], [2.945, 9.439, 21.752], [2.621, 0.687, 23.567], [2.946, 5.938, 21.751], [0.22, 2.434, 21.55], [7.876, 0.685, 23.56], [4.061, 0.687, 22.044], [-0.046, 7.472, 17.827], [2.966, 2.684, 19.212], [10.241, 9.26, 19.255], [3.647, 9.607, 18.513], [4.062, 4.189, 22.041], [2.176, 6.262, 19.047], [3.874, 3.405, 15.278], [1.784, 7.94, 15.418], [0.222, 9.432, 21.55], [8.193, 2.436, 21.744], [1.474, 2.436, 23.136], [2.62, 7.687, 23.566], [0.288, 5.886, 19.183], [6.261, 6.239, 19.109], [7.826, 6.14, 15.179], [5.463, 0.561, 15.936], [9.213, 8.556, 14.93], [3.758, 1.255, 12.839], [10.315, 4.713, 17.542], [4.813, 10.318, 13.951], [10.418, 9.198, 11.97], [1.96, 1.334, 16.544], [3.456, 6.68, 15.576], [7.986, 7.564, 14.254], [6.591, 7.998, 19.95], [3.279, 2.858, 17.191], [4.883, 5.133, 15.746], [0.741, 10.494, 15.454], [2.579, 9.606, 14.646], [4.34, 3.236, 13.164], [7.741, 9.212, 19.068], [10.07, 4.119, 15.954], [3.486, 1.652, 11.024], [0.494, 2.599, 15.878]]}, "run_times": ["melt and quench of 2 cells with the learned potential PET-MAD, 64 runs (165 atoms): 1,991 to 5,880 s each on 4 vCPUs (AMD EPYC, Intel Xeon).", "r²SCAN relaxation, 128 runs (165 atoms): 129 to 1,307 s each on 16 vCPUs (AMD EPYC, Intel Xeon).", "HSE06 single point, 4 runs (165 atoms): 437 to 1,139 s each on 16 vCPUs (AMD EPYC, Intel Xeon)."]}